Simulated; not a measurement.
{"formula": "Fe4Si", "space_group": "I4/m", "property": "magnetic moments under pressure", "method": {"name": "r²SCAN, from cells of slightly less and more volume with the shape and atoms relaxed, at 0 K", "program": "dft", "known_error": "In our tests of r²SCAN on three strongly magnetic metals, the net moment's fall with pressure was within 12% of the measured one in two of them, but three times too small in YFe₂, and in 29 crystals whose d ln m/d ln V was 1 or more, another meta-GGA found no magnetic order in half, and typically differed by a factor of two in the rest."}, "notes": ["The remaining notes are on the crystal's structure and ground state.", "r²SCAN puts the magnetic metals Cr, Fe and Co too low in energy beside many of their compounds, so one that has been made can seem unstable, most of all where that element is among its competing phases.", "r²SCAN can give a metal moments that are too large, or that the real one lacks, and can choose the wrong order."], "caution": "Some of these results are doubtful; see the notes after them.", "values": {"log_moment_slope_with_log_volume": 0.68, "hydrostatic_bulk_modulus_GPa": 177}, "structure": {"cell": {"a": 5.482, "c": 3.862}, "sites": [["Fe", "8h", 0.2038, 0.3953, 0], ["Si", "2a", 0, 0, 0]], "relaxed_in": "r²SCAN", "starting_structure": "a calculated one from the Alexandria database"}, "ground_state": {"method": "r²SCAN", "program": "dft", "energy_above_hull_meV_per_atom": 61, "magnetic_order": "ferromagnetic"}, "notes_on_the_results": {"notes": ["With 2% less and more volume (steps of 0.02 in ln V), and the shape and atoms relaxed, in the same magnetic order, the pressure changes by +3.73 and −3.34 GPa, which is a bulk modulus of 177 GPa. Each 1% of volume changes a by 0.32% and c by 0.37%.", "The integral of the spin density's size, which is 2.23 μB per atom, changes by −1.35% when squeezed and by +1.38% when stretched, so d ln m/d ln V is 0.68. The net moment changes by −0.115 and +0.122 μB per formula unit.", "In this method a strain lowers the structure's energy, so it is mechanically unstable, and these results are for it with its symmetry kept."]}, "run_times": {"this_property": ["r²SCAN relaxation in a fixed cell, 7 runs (5 atoms, 2,048 k-points, spin-polarised): from 13 s to 19 s (both of those: 3 steps) on 16 vCPUs (AMD EPYC), summing to 1.8 min."]}}